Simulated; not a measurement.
{"formula": "Sc5S6", "space_group": "C2/m", "property": "orbital make-up of the electronic states", "method": {"name": "r²SCAN, with Löwdin's projections of the states", "program": "our DFT code", "known_error": "In our tests on 61 crystals, our DFT code and VASP agreed within 0.05 eV on a centre and 1 point on a share nine times in ten, but another choice of orbitals often changes a share by 10 to 60% of itself, and typically moves a centre by 0.1 eV, or by 0.3 for an early metal's d and 0.7 for a metal's p."}, "notes": ["Our DFT code projects the states on free atoms' orbitals, made orthogonal by Löwdin's method, and our own script averages over energy, so counts and shares are approximate.", "A shell's centre is the mean energy of the middle 80% of its filled states, over all its element's atoms, and its marks are the means around their 10% and 90% points. Its count includes its share of the bonds, so a formally empty shell has one too.", "Energies are from the Fermi level, and states are counted down to −17 eV. A shell may have gaps between its marks, so its centre is a mean and needn't be a level. Weight in a distant band can pull a mark far out, and the centre too.", "Densities of states are of both spins, and are converged to about 5%, except beside narrow peaks and in dips. Those at the Fermi level are averaged over about 0.1 eV, so beside a steep edge they take in its tail.", "The rest of the states lies in shells that aren't named, such as most elements' outer s, or in no orbital, as between the atoms. Most metals' empty p shells aren't projected on, so their neighbours' counts and shares take in part of that weight.", "The d shell of Sc is wide enough to take in part of the neighbours' states, so its weight in the filled states and at the Fermi level can be too high."], "structure": {"cell": {"a": 6.364, "b": 11.001, "c": 6.349, "beta": 109.54}, "sites": [["Sc", "2a", 0, 0, 0], ["Sc", "4g", 0, 0.3371, 0], ["Sc", "4h", 0, 0.1655, 0.5], ["S", "4i", 0.2494, 0, 0.7471], ["S", "8j", 0.2488, 0.1674, 0.2485]], "relaxed_in": "r²SCAN", "starting_structure": "a calculated one from the Alexandria database"}, "values": {"filled_shells": {"Sc 3d": {"electrons_per_atom": 1.8, "centre_eV": null, "lower_mark_eV": null, "upper_mark_eV": -0.3}, "S 3p": {"electrons_per_atom": 4.8, "centre_eV": -4.87, "lower_mark_eV": -6.3, "upper_mark_eV": -3.5}}, "states_at_the_fermi_level_per_eV_per_atom": 0.43, "mean_states_per_eV_per_atom_in_ranges_from_the_fermi_level": {"−1.5 to 0 eV": 0.18, "−0.3 to 0 eV": 0.38, "0 to 0.3 eV": 0.47, "0 to 1.5 eV": 0.76}, "shares_at_the_fermi_level_percent": {"Sc 3d": 86, "S 3p": 8, "the rest": 6}, "states_at_the_fermi_level_per_eV_per_atom_of_its_element": {"Sc 3d": 0.81, "S 3p": 0.066}}, "ground_state": {"method": "r²SCAN", "program": "our DFT code", "energy_above_hull_meV_per_atom": 0, "magnetic_order": "none"}, "notes_on_the_results": {"notes": ["Part of Sc 3d lies far down, among the s bands, which pull its lower mark down to −10.2 eV, and can pull its centre too, which comes out at −3.92 eV, so neither is given as a value.", "Within 1.5 eV of the Fermi level the density of states, per eV and atom and averaged over about 0.1 eV, is highest (1.30) at the upper end of that range. Unaveraged, it is under 0.002, as in a gap or a very light band, from about −2.62 to −1.37 eV."]}, "run_times": {"this_property": ["Our DFT code, r²SCAN single point with density of states (11 atoms, 294 k-points, 1,859-point k-mesh for the density of states): 40 s on 16 vCPUs (AMD EPYC)."]}}